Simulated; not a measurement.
{"formula": "TiCl3", "space_group": "P3_1", "property": "relaxed structure and formation energy", "method": {"name": "r²SCAN+U+rVV10 (U = 1.4 eV on Ti)", "program": "dft", "known_error": "On oxides and halides with a U in our tests, it missed measured formation enthalpies by 0.03 eV per atom and volumes by 2% on average. Its competing phases and elements may have used any of our builds. Put on one zero, their energies agreed within 0.13 meV per atom in nine of ten, but about one magnetic run in fifty ended in another state."}, "notes": ["The hull is built from a list of measured and predicted phases of these elements, in the same method. Most of those were relaxed by a learned potential and then loosely by DFT, which in a few left the potential's cell as it was.", "The energies of the metals with a U, and of O₂, F₂ and Cl₂, each have a shift that is fitted to measured formation enthalpies.", "A label such as Ti1 counts that element's sites, in the structure's order.", "The formation energy is relative to Ti's fitted energy and Cl₂'s fitted energy.", "In our tests on five chlorides and bromides, the gap in r²SCAN with a U was up to 1.5 eV too narrow.", "r²SCAN+U+rVV10 can choose the wrong magnetic order, or give one to a crystal that really has none.", "A U can give moments to a compound with one d electron that really has none, as it does the metal SrVO₃, and VO₂, whose ions really pair.", "With a U, an order of the d orbitals can distort a crystal far more than it really does."], "caution": "Some of these results are doubtful; see the notes after them.", "values": {"formation_energy_eV_per_atom": -1.898, "energy_above_hull_meV_per_atom": 0, "band_gap_eV": 1.84, "gap_is_direct": true, "least_direct_gap_eV": 1.84, "density_g_per_cm3": 2.64, "volume_Å3_per_atom": 24.23, "magnetic_order": "ferrimagnetic", "kind_of_order_is_decided_in_this_method": true, "net_moment_μB_per_formula_unit": 0.0, "dimensions_of_bonding": 2, "is_polar": true, "nearest_neighbours_Å": {"Ti–Cl": 2.39}, "neighbours": {"Ti1 and Ti2": "6 Cl at 2.39 to 2.50 Å [TiCl₆ octahedron, angles 84 to 95°]", "Cl1, Cl2, Cl3, Cl4, Cl5 and Cl6": "2 Ti at 2.39 to 2.50 Å (91 to 96° apart)"}, "shortest_distances_of_other_pairs_Å": {"Ti–Ti": 3.47}, "lowest_mixture_of_other_formulas": [{"formula": "TiCl4", "space_group": "P2/c", "share_of_atoms": 0.521, "formation_energy_eV_per_atom": -1.724, "structure_is_by_analogy": true}, {"formula": "Ti7Cl16", "space_group": "Pnnm", "share_of_atoms": 0.479, "formation_energy_eV_per_atom": -1.862, "structure_is_from": "the Materials Project"}], "energy_above_that_mixture_meV_per_atom": -108}, "measured": ["Measured at an unlisted temperature, in space group P3_112: a = 6.140 Å and c = 17.400 Å (Natta et al., Journal of Polymer Science, 1961; COD 1538356). The relaxed volume is 2.4% larger. The relaxed crystal is less symmetric than the measured one: its atoms are displaced by up to 0.19 Å.", "Measured on TiCl3 (phase not stated): density 2.6 g/cm³.", "Measured on TiCl3 (hexagonal): density 2.64 g/cm³ (298 K).", "Measured on TiCl3 (phase not stated): formation enthalpy -172.3 kcal/mol, or -1.868 eV/atom (298 K, reduction equilibria).", "Measured on TiCl3 (phase not stated): formation enthalpy -172.3 kcal/mol (298 K, reduction equilibria).", "Measured on TiCl3 (R-3): volume 24.04 Å³/atom (diffraction)."], "structure": {"cell": {"a": 6.186, "c": 17.549}, "sites": [["Ti", "3a", 0.0941, 0.2122, 0], ["Ti", "3a", 0.1116, 0.5573, 0.3335], ["Cl", "3a", 0.0901, 0.2111, 0.2553], ["Cl", "3a", 0.1, 0.8698, 0.4137], ["Cl", "3a", 0.1206, 0.5402, 0.0782], ["Cl", "3a", 0.1399, 0.5805, 0.5888], ["Cl", "3a", 0.4173, 0.188, 0.079], ["Cl", "3a", 0.4283, 0.2302, 0.5856]], "relaxed_in": "r²SCAN+U+rVV10 (U = 1.4 eV on Ti)", "before_relaxation": {"source": "a measured one from the Crystallography Open Database", "space_group": "P3_112", "cell": {"a": 6.14, "c": 17.4}, "sites": [["Ti", "3a", 0.1111, 0.8889, "1/3"], ["Ti", "3a", 0.4444, 0.5556, "1/3"], ["Cl", "6c", 0.1111, 0.2223, 0.4127], ["Cl", "6c", 0.1111, 0.5556, 0.254], ["Cl", "6c", 0.4445, 0.2223, 0.254]]}}, "notes_on_the_results": {"notes": ["DFT reaches this structure both by itself and after a learned potential has taken the relaxation's first steps. No distortion of lower symmetry was looked for, except any that an order of spins or orbitals brings, so the crystal may be unstable against one.", "The crystal's relaxation began in space group P3_112 with 24 atoms in the primitive cell, and didn't keep that symmetry.", "Through its 6 Cl, each Ti shares edges with 3 Ti.", "The strongest bonds, judged by their lengths, form layers, and the shortest contact between those is Cl–Cl at 3.62 Å.", "The TiCl₄ in the mixture lies 19 meV per atom below a measured form, which is in space group P2_1/c (COD 2201249).", "Another structure of this formula, a measured one (COD 1535654) in space group C2/m, lies 1 meV per atom below the crystal, which counts as a tie, and has nearly the same volume.", "Its opposed Ti moments are equal, as in an antiferromagnet, and it counts as ferrimagnetic only because no symmetry relates their sites.", "In rougher runs, whose k-points may differ, another magnetic order lies only 0.8 meV per Ti above the one that is given, and has a gap in r²SCAN+U+rVV10 that is about 0.3 eV narrower.", "Occupations of the d shells' natural orbitals, out of 1 for each spin, with U = 1.4 eV on Ti: Ti1, majority 0.98, 0.28, 0.22, 0.11, 0.10 and minority 0.25, 0.21, 0.10, 0.09, 0.06; Ti2, majority 0.98, 0.28, 0.22, 0.11, 0.10 and minority 0.25, 0.21, 0.10, 0.09, 0.06.", "The electrons with a U may settle in several states, and this is the lowest that a search found in this cell. The orbitals with a U have less symmetry than the starting structure, and the atoms were free to follow.", "The band gap is direct, at L. Both edges of the gap belong to the spin of the positive moments. The conduction bands are as low at M, to within 0.01 eV."]}, "run_times": {"relaxation_and_ground_state": ["The learned potential PET-MAD, first guess at the structure, which DFT may not use (24 atoms): 11 s on 4 vCPUs (AMD EPYC).", "r²SCAN+U+rVV10 single point, 27 runs: from 8 s (24 atoms, 32 k-points, light settings) to 3.4 min (48 atoms, 16 k-points, spin-polarised, light settings) on 16 vCPUs (AMD EPYC), summing to 44 min.", "r²SCAN+U+rVV10 search for the lowest filling of the orbitals, 4 runs (24 atoms, 9 k-points, spin-polarised, light settings): 5.5 to 19 min each on 4 vCPUs (AMD EPYC), summing to 49 min.", "r²SCAN+U+rVV10 search for the lowest filling of the orbitals (24 atoms, 9 k-points, spin-polarised, light settings): 3.9 min on 16 vCPUs (AMD EPYC).", "r²SCAN+U+rVV10 relaxation, 13 runs (spin-polarised): from 13 s (24 atoms, 12 k-points, 2 steps) to 9.4 min (24 atoms, 72 k-points, 9 steps) on 16 vCPUs, summing to 43 min.", "r²SCAN+U+rVV10 single point, 4 runs (spin-polarised, light settings): from 5.8 min (24 atoms, 32 k-points) to 26 min (48 atoms, 16 k-points) on 16 vCPUs (AMD EPYC), summing to 49 min.", "r²SCAN+U+rVV10 single point with band energies, 2 runs (24 atoms, 72 k-points, spin-polarised): 1.8 min (bands at 53 k-points) and 2.3 min (bands at 82 k-points) on 16 vCPUs (AMD EPYC).", "Together these used 42 vCPU-hours."]}}